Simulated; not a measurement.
{"formula": "Al2O3", "space_group": "Cmcm", "property": "band gap under pressure", "method": {"name": "r²SCAN, from cells of slightly less and more volume with the shape and atoms relaxed, at 0 K", "program": "dft", "known_error": "In our tests of r²SCAN on nine mostly stiff crystals without moments, the gap's dE/d ln V was on average 1.0 eV from the measured one and its dE/dP 7 meV per GPa, though a soft crystal's error per GPa can be many times that."}, "notes": ["The remaining notes are on the crystal's structure and ground state.", "The gap in r²SCAN is typically 20 to 30% too narrow, by our tests."], "caution": "Some of these results are doubtful; see the notes after them.", "values": {"gap_slope_with_pressure_meV_per_GPa": 47.2, "gap_slope_with_log_volume_eV": -9.73, "least_direct_gap_slope_with_log_volume_eV": -9.73, "hydrostatic_bulk_modulus_GPa": 206}, "measured": ["Measured on Al2O3 (phase not stated): bulk modulus 254 GPa (approximate).", "Measured on Al2O3 (corundum, R-3c): bulk modulus 251 GPa.", "Measured on Al2O3 (phase not stated): bulk modulus 255.07 GPa (298 K, adiabatic)."], "structure": {"cell": {"a": 2.648, "b": 8.848, "c": 6.977}, "sites": [["Al", "4a", 0, 0, 0], ["Al", "4c", 0, 0.2456, 0.25], ["O", "4c", 0, 0.893, 0.25], ["O", "8f", 0, 0.3656, 0.5782]], "relaxed_in": "r²SCAN", "starting_structure": "a calculated one from the Open Quantum Materials Database"}, "ground_state": {"method": "r²SCAN", "program": "dft", "energy_above_hull_meV_per_atom": 294, "band_gap_eV": 5.58, "magnetic_order": "none"}, "notes_on_the_results": {"notes": ["With 2% less and more volume (steps of 0.02 in ln V), and the shape and atoms relaxed, the pressure changes by +4.38 and −3.87 GPa, which is a bulk modulus of 206 GPa. Each 1% of volume changes a by 0.17%, b by 0.27% and c by 0.57%.", "The r²SCAN gap changes by +200 meV when squeezed and by −190 meV when stretched, so dE/d ln V is −9.73 eV and dE/dP is 47.2 meV per GPa.", "The gap stays direct, so the least direct gap has nearly the same slope.", "In this method a strain lowers the structure's energy, so it is mechanically unstable, and these results are for it with its symmetry kept.", "The remaining notes are on the crystal's structure and ground state.", "The crystal lies 294 meV per atom above another structure of this formula, a measured one (COD 2300448) in space group R-3c."]}, "run_times": {"this_property": ["r²SCAN relaxation in a fixed cell, 6 runs (10 atoms, 450 k-points): from 5 s (1 step) to 9 s (4 steps) on 16 vCPUs (AMD EPYC), summing to 44 s.", "r²SCAN single point with band energies, 3 runs (10 atoms, 120 k-points, bands at 82 k-points): 6 to 9 s each on 4 vCPUs (AMD EPYC), summing to 24 s.", "Together these used 13 vCPU-minutes."]}}